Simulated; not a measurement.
{"series": "Wet etching of Ge(GeH₃)(OH)₂–GeH₃, with 2 further water molecules", "what_changes": "the etchant", "about": "These values are gathered from the members' own records, and the series may have further members that aren't given here. A pair of members is compared in the methods that have both. The methods disagree on it if two put it in opposite orders, each by more than any stated margin, and it's otherwise too close to tell if one is within that margin. Signs are counted likewise. A percentage is null where the mean size is within the margin. Agreement between methods doesn't show that they're right.", "quantities": [{"quantity": "the free-energy barrier at 25 °C, in kJ/mol, as the largest rise from the separate reactants, their complex or an intermediate", "methods_and_checks": ["Each cluster is a free molecule, whose name gives the bond that breaks after a dash, or as atoms 1 and 2 of its SMILES, and one step's rate isn't a film's etch rate. The functionals' values are def2-TZVPD single points by PySCF 2.15.1, in SMD water unless another continuum is named, on B3LYP-D4's structures, which a learned potential proposed, and with B3LYP-D4's vibrations. Any CCSD(T) is Psi4 1.11's DLPNO, with MP2's correction to the basis limit and ωB97M-V's solvation. The separate reactants are the cluster alone, and the etchant with its waters, each at 1 mol/L but for water, which is pure. Every method's barrier is along the path whose top is the lowest found by ωB97M-V, though it may start from a minimum beside that path, and every method's highest free energy is on that same path, which needn't be the lowest by the other methods. These calculations missed their check against measurements. ωB97M-V's barriers are 13 kJ/mol (17%) off on average for molecules in water, and order 49 of 53 clearly different pairs rightly, but its differences are about as far off as the measured ones are large. Against films' etch rates it's 27 kJ/mol (30%) off for Si, Ge and their compounds, and 44 (54%) too low for metals' oxides. It orders only 24 of 35 clear pairs of films rightly, and wrongly makes nitride faster than silica in dilute HF, and Ge slower than Si in H₂O₂.", {"for": ["OH⁻"], "about": "Water's own path also runs in such a bath, so a barrier above water's doesn't mean that this etchant slows the step."}], "members": [{"member": "water", "note": "Direct.", "ωB97M-V": 147.6, "PBE0-D3(BJ)": 141.3, "r²SCAN-D4": 132.0, "LC-ωPBE-D3(BJ)": 162.2, "ωB97M-V in C-PCM": 149.4}, {"member": "OH⁻", "note": "Associative.", "ωB97M-V": 62.0, "PBE0-D3(BJ)": 63.2, "r²SCAN-D4": 51.8, "LC-ωPBE-D3(BJ)": 70.4, "ωB97M-V in C-PCM": 50.8}, {"member": "HF", "note": "Direct.", "ωB97M-V": 137.7, "PBE0-D3(BJ)": 139.3, "r²SCAN-D4": 127.1, "LC-ωPBE-D3(BJ)": 157.1, "ωB97M-V in C-PCM": 149.8}, {"member": "F⁻", "note": "Associative.", "ωB97M-V": 106.6, "PBE0-D3(BJ)": 103.0, "r²SCAN-D4": 86.7, "LC-ωPBE-D3(BJ)": 119.0, "ωB97M-V in C-PCM": 89.3}, {"member": "HF₂⁻", "note": "Direct.", "ωB97M-V": 134.2, "PBE0-D3(BJ)": 128.4, "r²SCAN-D4": 114.8, "LC-ωPBE-D3(BJ)": 146.6, "ωB97M-V in C-PCM": 123.4}], "agreement": {"margin": 4.0, "all methods": {"on_each_member's_sign": {"agree": 5, "disagree": 0}, "on_each_pair's_order": {"agree": 8, "disagree": 0, "too_close_to_tell": 2}}, "PBE0-D3(BJ) against ωB97M-V": {"on_each_member's_sign": {"agree": 5, "disagree": 0}, "on_each_pair's_order": {"agree": 8, "disagree": 0, "too_close_to_tell": 2}, "mean_difference": -2.58, "mean_absolute_difference_as_percent_of_the_mean_size": 3.1, "mean_absolute_difference_in_changes_between_members_as_percent_of_their_mean_size": 11.3}, "r²SCAN-D4 against ωB97M-V": {"on_each_member's_sign": {"agree": 5, "disagree": 0}, "on_each_pair's_order": {"agree": 9, "disagree": 0, "too_close_to_tell": 1}, "mean_difference": -15.1, "mean_absolute_difference_as_percent_of_the_mean_size": 12.9, "mean_absolute_difference_in_changes_between_members_as_percent_of_their_mean_size": 13.9}, "LC-ωPBE-D3(BJ) against ωB97M-V": {"on_each_member's_sign": {"agree": 5, "disagree": 0}, "on_each_pair's_order": {"agree": 9, "disagree": 0, "too_close_to_tell": 1}, "mean_difference": 13.4, "mean_absolute_difference_as_percent_of_the_mean_size": 11.4, "mean_absolute_difference_in_changes_between_members_as_percent_of_their_mean_size": 12.0}, "ωB97M-V in C-PCM against ωB97M-V": {"on_each_member's_sign": {"agree": 5, "disagree": 0}, "on_each_pair's_order": {"agree": 8, "disagree": 0, "too_close_to_tell": 2}, "mean_difference": -5.08, "mean_absolute_difference_as_percent_of_the_mean_size": 9.0, "mean_absolute_difference_in_changes_between_members_as_percent_of_their_mean_size": 35.5}}}, {"quantity": "the path's highest free energy above the separate reactants at 25 °C, in kJ/mol", "methods_and_checks": ["Each cluster is a free molecule, whose name gives the bond that breaks after a dash, or as atoms 1 and 2 of its SMILES, and one step's rate isn't a film's etch rate. The functionals' values are def2-TZVPD single points by PySCF 2.15.1, in SMD water unless another continuum is named, on B3LYP-D4's structures, which a learned potential proposed, and with B3LYP-D4's vibrations. Any CCSD(T) is Psi4 1.11's DLPNO, with MP2's correction to the basis limit and ωB97M-V's solvation. The separate reactants are the cluster alone, and the etchant with its waters, each at 1 mol/L but for water, which is pure. Every method's barrier is along the path whose top is the lowest found by ωB97M-V, though it may start from a minimum beside that path, and every method's highest free energy is on that same path, which needn't be the lowest by the other methods. These calculations missed their check against measurements. ωB97M-V's barriers are 13 kJ/mol (17%) off on average for molecules in water, and order 49 of 53 clearly different pairs rightly, but its differences are about as far off as the measured ones are large. Against films' etch rates it's 27 kJ/mol (30%) off for Si, Ge and their compounds, and 44 (54%) too low for metals' oxides. It orders only 24 of 35 clear pairs of films rightly, and wrongly makes nitride faster than silica in dilute HF, and Ge slower than Si in H₂O₂.", {"for": ["OH⁻"], "about": "Water's own path also runs in such a bath, so a barrier above water's doesn't mean that this etchant slows the step."}], "members": [{"member": "water", "ωB97M-V": 147.6, "PBE0-D3(BJ)": 141.3, "r²SCAN-D4": 132.0, "LC-ωPBE-D3(BJ)": 162.2, "ωB97M-V in C-PCM": 149.4}, {"member": "OH⁻", "ωB97M-V": 60.2, "PBE0-D3(BJ)": 57.2, "r²SCAN-D4": 42.7, "LC-ωPBE-D3(BJ)": 68.6, "ωB97M-V in C-PCM": 41.3}, {"member": "HF", "ωB97M-V": 137.7, "PBE0-D3(BJ)": 139.3, "r²SCAN-D4": 127.1, "LC-ωPBE-D3(BJ)": 157.1, "ωB97M-V in C-PCM": 149.8}, {"member": "F⁻", "ωB97M-V": 106.6, "PBE0-D3(BJ)": 103.0, "r²SCAN-D4": 86.7, "LC-ωPBE-D3(BJ)": 119.0, "ωB97M-V in C-PCM": 89.3}, {"member": "HF₂⁻", "ωB97M-V": 134.2, "PBE0-D3(BJ)": 128.4, "r²SCAN-D4": 114.8, "LC-ωPBE-D3(BJ)": 146.6, "ωB97M-V in C-PCM": 123.4}], "agreement": {"margin": 4.0, "all methods": {"on_each_member's_sign": {"agree": 5, "disagree": 0}, "on_each_pair's_order": {"agree": 8, "disagree": 0, "too_close_to_tell": 2}}, "PBE0-D3(BJ) against ωB97M-V": {"on_each_member's_sign": {"agree": 5, "disagree": 0}, "on_each_pair's_order": {"agree": 8, "disagree": 0, "too_close_to_tell": 2}, "mean_difference": -3.42, "mean_absolute_difference_as_percent_of_the_mean_size": 3.5, "mean_absolute_difference_in_changes_between_members_as_percent_of_their_mean_size": 9.0}, "r²SCAN-D4 against ωB97M-V": {"on_each_member's_sign": {"agree": 5, "disagree": 0}, "on_each_pair's_order": {"agree": 9, "disagree": 0, "too_close_to_tell": 1}, "mean_difference": -16.6, "mean_absolute_difference_as_percent_of_the_mean_size": 14.2, "mean_absolute_difference_in_changes_between_members_as_percent_of_their_mean_size": 10.9}, "LC-ωPBE-D3(BJ) against ωB97M-V": {"on_each_member's_sign": {"agree": 5, "disagree": 0}, "on_each_pair's_order": {"agree": 9, "disagree": 0, "too_close_to_tell": 1}, "mean_difference": 13.4, "mean_absolute_difference_as_percent_of_the_mean_size": 11.5, "mean_absolute_difference_in_changes_between_members_as_percent_of_their_mean_size": 11.8}, "ωB97M-V in C-PCM against ωB97M-V": {"on_each_member's_sign": {"agree": 5, "disagree": 0}, "on_each_pair's_order": {"agree": 8, "disagree": 0, "too_close_to_tell": 2}, "mean_difference": -6.62, "mean_absolute_difference_as_percent_of_the_mean_size": 10.4, "mean_absolute_difference_in_changes_between_members_as_percent_of_their_mean_size": 39.4}}}, {"quantity": "the free energy of the whole reaction with the neutral reagent, between separate molecules with no explicit water at 25 °C, in kJ/mol", "methods_and_checks": ["Each cluster is a free molecule, whose name gives the bond that breaks after a dash, or as atoms 1 and 2 of its SMILES, and one step's rate isn't a film's etch rate. The functionals' values are def2-TZVPD single points by PySCF 2.15.1, in SMD water unless another continuum is named, on B3LYP-D4's structures, which a learned potential proposed, and with B3LYP-D4's vibrations. Any CCSD(T) is Psi4 1.11's DLPNO, with MP2's correction to the basis limit and ωB97M-V's solvation. The separate reactants are the cluster alone, and the etchant with its waters, each at 1 mol/L but for water, which is pure.", "Against eight measured equilibria, ωB97M-V's net reactions are 28 kJ/mol (109%) too favourable for the four in which HF replaces a borate's OH, and 6 (47%) off on average for the rest.", {"for": ["HF"], "about": "Against the NBS tables (Wagman et al., J. Phys. Chem. Ref. Data 11, Suppl. 2, 1982), ωB97M-V in SMD hydrates a lone HF 14 kJ/mol (43%) too weakly, and a water 4 kJ/mol (16%) too strongly, which by itself makes the side with HF too high."}], "members": [{"member": "water", "ωB97M-V": -26.6, "PBE0-D3(BJ)": -15.2, "r²SCAN-D4": -27.3, "LC-ωPBE-D3(BJ)": -22.6, "CCSD(T)": -22.3, "ωB97M-V in C-PCM": -28.3}, {"member": "HF", "ωB97M-V": -57.6, "PBE0-D3(BJ)": -43.6, "r²SCAN-D4": -58.6, "LC-ωPBE-D3(BJ)": -52.6, "CCSD(T)": -48.6, "ωB97M-V in C-PCM": -55.9}], "agreement": {"margin": 4.0, "all methods": {"on_each_member's_sign": {"agree": 2, "disagree": 0}, "on_each_pair's_order": {"agree": 1, "disagree": 0}}, "PBE0-D3(BJ) against ωB97M-V": {"on_each_member's_sign": {"agree": 2, "disagree": 0}, "on_each_pair's_order": {"agree": 1, "disagree": 0}, "mean_difference": 12.7, "mean_absolute_difference_as_percent_of_the_mean_size": 30.2, "mean_absolute_difference_in_changes_between_members_as_percent_of_their_mean_size": 8.4}, "r²SCAN-D4 against ωB97M-V": {"on_each_member's_sign": {"agree": 2, "disagree": 0}, "on_each_pair's_order": {"agree": 1, "disagree": 0}, "mean_difference": -0.85, "mean_absolute_difference_as_percent_of_the_mean_size": 2.0, "mean_absolute_difference_in_changes_between_members_as_percent_of_their_mean_size": 1.0}, "LC-ωPBE-D3(BJ) against ωB97M-V": {"on_each_member's_sign": {"agree": 2, "disagree": 0}, "on_each_pair's_order": {"agree": 1, "disagree": 0}, "mean_difference": 4.5, "mean_absolute_difference_as_percent_of_the_mean_size": 10.7, "mean_absolute_difference_in_changes_between_members_as_percent_of_their_mean_size": 3.2}, "CCSD(T) against ωB97M-V": {"on_each_member's_sign": {"agree": 2, "disagree": 0}, "on_each_pair's_order": {"agree": 1, "disagree": 0}, "mean_difference": 6.65, "mean_absolute_difference_as_percent_of_the_mean_size": 15.8, "mean_absolute_difference_in_changes_between_members_as_percent_of_their_mean_size": 15.2}, "ωB97M-V in C-PCM against ωB97M-V": {"on_each_member's_sign": {"agree": 2, "disagree": 0}, "on_each_pair's_order": {"agree": 1, "disagree": 0}, "mean_difference": 0.0, "mean_absolute_difference_as_percent_of_the_mean_size": 4.0, "mean_absolute_difference_in_changes_between_members_as_percent_of_their_mean_size": 11.0}}}]}